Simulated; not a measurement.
{"formula": "HfPt2Au", "space_group": "Pmmn", "property": "plasma frequency and Fermi velocity", "method": {"name": "r²SCAN", "program": "The DFT code and BoltzTraP2 26.3.1", "known_error": "In our tests on 28 metals, its plasma frequencies missed the measured ones by 13% in the median and were mostly too high, most of all in the magnets Fe and FeSn, at 1.7 and 2.6 times the measured."}, "notes": ["BoltzTraP2 interpolated the bands from 270 irreducible k-points. The sums over the Fermi surface are at 300 K, without spin–orbit coupling. The plasma frequency is Drude's, unscreened. All electrons are taken to have one mean free path λ, which isn't calculated. Correlations that make electrons heavier are left out."], "structure": {"origin_choice": 2, "cell": {"a": 4.722, "b": 5.705, "c": 4.963}, "sites": [["Hf", "2a", 0.25, 0.25, 0.1709], ["Pt", "4e", 0.25, 0, 0.6742], ["Au", "2b", 0.25, 0.75, 0.1744]], "relaxed_in": "r²SCAN", "starting_structure": "a calculated one from the Alexandria database"}, "values": {"plasma_frequency_eV": 5.18, "rms_fermi_velocity_1e5_m_per_s": 7.05, "resistivity_times_mean_free_path_1e-16_ohm_m2": 13.8, "lowest_plasma_frequency_eV": 4.1, "highest_plasma_frequency_eV": 6.14, "resistivity_times_mean_free_path_along_best_axis_1e-16_ohm_m2": 10.4, "resistivity_times_mean_free_path_along_worst_axis_1e-16_ohm_m2": 20.1}, "ground_state": {"method": "r²SCAN", "program": "dft", "energy_above_hull_meV_per_atom": 36, "magnetic_order": "none"}, "notes_on_the_results": {"notes": ["The plasma frequency is 6.14 eV along a, 5.09 along b and 4.10 along c, with a root mean square of 5.18. On their own k-mesh, these sums have 0.35 states per eV and atom at the Fermi level.", "The resistivity times λ is 10.4 × 10⁻¹⁶ Ω m² along a, 14.0 along b and 20.1 along c, with a harmonic mean of 13.8."]}, "run_times": {"this_property": ["r²SCAN single point with band energies (8 atoms, 336 k-points, bands at 108 k-points): 22 s on 4 vCPUs (AMD EPYC).", "r²SCAN single point with band energies, 2 runs (8 atoms, 336 k-points): 9 s (bands at 270 k-points) and 12 s (bands at 320 k-points) on 16 vCPUs (AMD EPYC).", "BoltzTraP2, band interpolation and Boltzmann transport, 2 runs (8 atoms, 5 bands): 6 s (108 irreducible k-points) and 6 s (270 irreducible k-points) on 4 vCPUs (AMD EPYC).", "Together these used 7.9 vCPU-minutes."]}}